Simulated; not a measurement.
{"step": "CH2C(CH2)NH* → CH2C(CH2)N* + H*", "face": "Cu(111)", "about": "Part of a network of reactions for the thermal atomic layer deposition of Cu on itself. The slab was cut from the crystal at rev-vdW-DF2's lattice (a = 3.608 Å), and is 6.2 Å thick, with its lowest 50% of atoms held. In rev-vdW-DF2's tests of this slab with Cl, CO and an adatom, a finer k-mesh than the energies' moved an energy of adsorption by up to 0.02 eV (1.4%), a wider cell (where the site was the same) by 0.03 eV (2.2%), and more held layers by 0.04 eV (3.0%), where the percentages are of those energies' mean size.", "method": "Plane-wave PAW DFT in our DFT code. rev-vdW-DF2 made the structures and vibrations, from starts that learned potentials proposed, and r²SCAN+rVV10, optB88-vdW and RPBE are single points on those structures. optB88-vdW is close kin to rev-vdW-DF2, so their agreement shows little, and RPBE has no dispersion, so it binds large fragments too weakly. A star marks what is adsorbed. Each fragment is alone in its cell on a clean face, where a film that grows is crowded and rough. Energies are electronic, with no zero-point energy unless they say so. The slab is Cu64, with its lowest 32 atoms held, in a cell of 0.90 nm² by 22.5 Å, with a dipole correction. Its k-mesh is 2×2 shifted for structures and 4×4 shifted for energies, which are extrapolated from a Gaussian smearing of 0.2 eV. Each energy had a search for lower electronic states. rev-vdW-DF2's also tested for a magnet, and the other methods have spin only where it found one. Wavenumbers are with the slab held still, so by the reduced mass the stretch of a bond to one of its atoms is too low, by up to about half where that atom is much the lighter. Reactants and products are each at their lowest found, and apart, from runs that aren't among those timed here. Atoms count as bonded within 1.22 times the sum of their covalent radii plus 0.1 Å, and hollows of different stacking aren't told apart.", "search": "The learned potential PET-MAD began 18 scans and 40 guesses with the bonds half made, and refined the lowest, which it also tried at 24 other places. Another learned potential climbed from 32 copies of the lowest tops. DFT tried 3 of the lowest paths, and a lower one may exist. Moves between sites and conformers are taken to be faster than the step. One calculator jumped between all these structures, which is the likely cause of any warning on its trajectory's energy.", "known_errors": ["Against 15 barriers of small molecules on Ru, Rh, Ir and NiAl, derived from measurements (three are those of functionals that match molecular beams, one of them RPBE), the mean absolute error was 0.41 eV (46% of the mean size) in rev-vdW-DF2, 0.50 (55%) in r²SCAN+rVV10, 0.35 (39%) in optB88-vdW and 0.16 (18%) in RPBE. On average rev-vdW-DF2 put the 7 from the gas 0.56 eV (77%) too low, the 5 splittings on the surface 0.29 eV (31%) too low and the 3 recombinations 0.28 eV (22%) too high. In rev-vdW-DF2, 29 differences between them of over 0.2 eV (0.87 on average) were 58% off, and 86% had the right sign. So rev-vdW-DF2 missed our pass mark (0.2 eV and 25%, with differences under 50% off and 85% right in sign). RPBE met it. Trends between faces are barely tested. No measured case had a halogen, a precursor or a large ligand, or was on Mo or a silicide.", "A random 162 steps were searched again on PET-MAD alone, about three times as hard and from another seed. In rev-vdW-DF2 its top was over 0.1 eV lower (about 14% of a typical barrier) in 24, and that much higher in 11. Only 10 of the lower ones were converged saddles that lead to the products, and those were at most 0.5 eV lower.", "As a test of the program alone, VASP made r²SCAN+rVV10 single points on the same structures for 1099 steps of smaller fragments without spin. Its barriers differed from our DFT code's by a mean 0.004 eV (0.6% of their mean size), and by at most 0.03."], "outcome": "The top is a saddle that was converged on DFT's forces, with a negative curvature along its mode. DFT relaxations from its two sides gave the structures before and after it. Those could stop at 0.05 eV/Å, so either may be a shelf and no true minimum.", "top_above_the_reactants_eV": {"rev-vdW-DF2": 1.65, "r²SCAN+rVV10": 1.69, "optB88-vdW": 1.7, "RPBE": 1.69, "range": "0.05 eV, 3% of their mean size (0.05 eV without RPBE)"}, "reaction_energy_eV": {"rev-vdW-DF2": 0.67, "r²SCAN+rVV10": 0.55, "optB88-vdW": 0.72, "RPBE": 0.73, "range": "0.18 eV, 27% of their mean size (0.17 eV without RPBE)", "signs": "agree"}, "rates": {"about": "By transition-state theory, at kT/h over the highest in free energy of the top and the two sides, with no tunnelling, diffusion or count of equivalent paths. Where two fragments meet, a constant is per site, and is to be multiplied by both coverages. The adsorbate's atoms vibrate harmonically on a rigid slab, with imaginary modes and those under 50 cm⁻¹ raised to that, which understates the entropy of what is loosely bound.", "°C": [200, 300, 400], "forward": {"rev-vdW-DF2_zero_point_change_to_the_top_eV": -0.2, "rev-vdW-DF2_prefactor_over_the_top_at_300_°C_per_s": "1.0e+13", "log10_rate_constant_per_s": {"rev-vdW-DF2": [-2.5, 0.3, 2.2], "r²SCAN+rVV10": [-2.9, -0.1, 1.9], "optB88-vdW": [-3.1, -0.2, 1.8], "RPBE": [-3.0, -0.1, 1.9], "range": [0.6, 0.5, 0.4], "range_without_RPBE": [0.6, 0.5, 0.4]}}, "backward": {"rev-vdW-DF2_zero_point_change_to_the_top_eV": -0.06, "rev-vdW-DF2_prefactor_over_the_top_at_300_°C_per_s": "1.8e+13", "log10_rate_constant_per_s": {"rev-vdW-DF2": [3.4, 5.2, 6.4], "r²SCAN+rVV10": [1.7, 3.8, 5.3], "optB88-vdW": [3.3, 5.1, 6.3], "RPBE": [3.5, 5.3, 6.5], "range": [1.8, 1.5, 1.2], "range_without_RPBE": [1.7, 1.4, 1.1]}}}, "in_rev-vdW-DF2": {"apart": {"CH2C(CH2)NH*": "C to 1 Cu (×3); N to 2 Cu", "CH2C(CH2)N*": "C to 1 Cu (×3); N to 3 Cu", "H*": "H to 3 Cu"}, "along_the_path": {"before": {"eV_against_the_top_on_the_structures_mesh": -1.66, "parting_N8–H9_Å": 1.02, "bonded": "C to 1 Cu (×3); N to 2 Cu"}, "top": {"eV_against_the_top_on_the_structures_mesh": 0.0, "parting_N8–H9_Å": 1.69, "bonded": "C to 1 Cu (×3); N to 2 Cu; H to 1 Cu"}, "after": {"eV_against_the_top_on_the_structures_mesh": -0.83, "parting_N8–H9_Å": 2.91, "bonded": "C to 1 Cu (×2); C to 2 Cu; N to 3 Cu; H to 3 Cu"}}, "at_the_top": {"bonds_to_the_slab_Å": {"C1–Cu(s)": [2.08], "C4–Cu(s)": [2.21], "C5–Cu(s)": [2.1], "N8–Cu(s)": [1.96, 2.05], "H9–Cu(s)": [1.63]}, "own_bonds_Å": {"C1–H2": 1.1, "C1–H3": 1.1, "C1–C4": 1.47, "C4–C5": 1.45, "C5–H6": 1.09, "C5–H7": 1.09, "C4–N8": 1.36}, "bader_charge_e": -0.87, "bader_charges_e": {"C1": -0.18, "H2": 0.03, "H3": 0.03, "C4": 0.39, "C5": -0.18, "H6": 0.04, "H7": 0.04, "N8": -1.0, "H9": -0.02}, "work_function_eV": {"clean": 5.02, "with_it": 4.68}, "d_band_centre_of_the_bonded_atoms_when_clean_eV": -2.44, "largest_move_of_a_slab_atom_Å": 0.16, "wavenumbers_cm-1": "1188i 83 102 200 287 321 330 436 487 581 612 650 696 820 864 889 968 1013 1219 1260 1313 1397 1411 2985 3013 3058 3098", "structure_Å": "C1 0.00 0.00 2.08; H2 -1.05 0.07 2.38; H3 0.65 0.65 2.68; C4 0.48 -1.38 1.93; C5 1.89 -1.67 2.10; H6 2.14 -2.70 2.35; H7 2.50 -0.91 2.61; N8 -0.33 -2.39 1.51; H9 -1.96 -2.13 1.14; Cu(s) 0.18 0.79 0.16; Cu(s) 1.63 -1.42 0.04; Cu(s) 0.18 -3.68 0.13; Cu(s) -1.17 -1.41 -0.08"}}, "run_times": ["a search for a fragment's poses with the learned potential PET-MAD (73 atoms): 414 s on 16 vCPUs (AMD EPYC).", "a search for a step's saddles with the learned potential PET-MAD (73 atoms): 876 s on 16 vCPUs (AMD EPYC).", "rev-vdW-DF2 search for a saddle and its ends in our DFT code, with the learned potential PET-MAD choosing the steps (73 atoms): 768 s on 16 vCPUs (AMD EPYC).", "rev-vdW-DF2 relaxation of a slab in our DFT code (64 atoms): 33 s on 16 vCPUs (AMD EPYC).", "rev-vdW-DF2 single point on a slab in our DFT code, with a search for lower electronic states, 3 runs (64 to 73 atoms): 61 to 339 s each on 16 vCPUs (AMD EPYC, Intel Xeon).", "r²SCAN+rVV10 single point on a slab in our DFT code, with a search for lower electronic states, 2 runs (64 to 73 atoms): 156 to 724 s each on 16 vCPUs (AMD EPYC, Intel Xeon).", "optB88-vdW single point on a slab in our DFT code, with a search for lower electronic states, 2 runs (64 to 73 atoms): 51 to 80 s each on 16 vCPUs (AMD EPYC, Intel Xeon).", "RPBE single point on a slab in our DFT code, with a search for lower electronic states, 2 runs (64 to 73 atoms): 42 to 118 s each on 16 vCPUs (AMD EPYC, Intel Xeon).", "searches for saddles and their ends with a learned potential, and not DFT (73 atoms): 43 s on one shared H100.", "rev-vdW-DF2 force constants of an adsorbate by finite differences in our DFT code, 2 runs (73 atoms): 1,291 to 1,324 s each on 16 vCPUs (Intel Xeon)."]}